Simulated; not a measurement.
{"formula": "Li2MnI4", "space_group": "I-42m", "property": "relaxed structure and formation energy", "method": {"name": "r²SCAN+U+rVV10 (U = 1.7 eV on Mn)", "program": "our DFT code", "known_error": "On oxides and halides with a U in our tests, it missed measured formation enthalpies by 0.03 eV per atom and volumes by 2% on average. Its competing phases and elements may have used any of our builds. Put on one zero, their energies agreed within 0.13 meV per atom in nine of ten, but about one magnetic run in fifty ended in another state."}, "notes": ["A learned potential took the relaxation's first steps, and DFT finished it. No distortion of lower symmetry was looked for, except any that an order of spins or orbitals brings, so the crystal may be unstable against one.", "The values with spin–orbit coupling rest on a further run, with no atom moved and the spins started along c. All the others leave it out. In our tests on six compounds, our DFT code and VASP differed by 0.01 eV per atom on average in the coupling's effect on the formation energy.", "The hull is built from a list of measured and predicted phases of these elements, in the same method. Most of those were relaxed by a learned potential and then loosely by DFT, which in a few left the potential's cell as it was.", "The energies of the metals with a U, and of O₂, F₂ and Cl₂, each have a shift that is fitted to measured formation enthalpies.", "The formation energy is relative to bcc Li, Mn's fitted energy and solid I₂.", "Its gap is called direct or indirect in the zone of the magnetic cell, which is twice as large as the crystal's primitive cell and folds its bands.", "In our tests on five chlorides and bromides, the gap in r²SCAN with a U was up to 1.5 eV too narrow.", "With spin–orbit coupling a gap in r²SCAN+U+rVV10 is usually too narrow, so it needn't be nearer the real one than the gap without.", "r²SCAN+U+rVV10 can choose the wrong magnetic order, or give one to a crystal that really has none."], "caution": "Some of these results are doubtful; see the notes after them.", "values": {"formation_energy_eV_per_atom": -1.091, "energy_above_hull_meV_per_atom": 53, "band_gap_eV": 3.83, "gap_is_direct": true, "least_direct_gap_eV": 3.83, "density_g_per_cm3": 3.88, "volume_Å3_per_atom": 35.25, "magnetic_order": "antiferromagnetic", "kind_of_order_is_decided_in_this_method": true, "net_moment_μB_per_formula_unit": 0.0, "formation_energy_with_spin_orbit_eV_per_atom": -1.075, "band_gap_with_spin_orbit_eV": 3.61, "dimensions_of_bonding": 2, "is_polar": false, "nearest_neighbours_Å": {"Mn–I": 2.72, "Li–I": 2.79}, "neighbours": {"Li": "4 I at 2.79 Å and 2 Mn at 3.43 Å [LiI₄ tetrahedron, angles 101 to 121°]", "Mn": "4 I at 2.72 Å and 4 Li at 3.43 Å [MnI₄ tetrahedron, angles 105 to 119°]", "I": "1 Mn at 2.72 Å and 2 Li at 2.79 Å"}, "lowest_mixture_of_other_formulas": [{"formula": "LiI", "space_group": "Fm-3m", "share_of_atoms": 0.571, "formation_energy_eV_per_atom": -1.365, "structure_is_from": "the Materials Project"}, {"formula": "MnI2", "space_group": "P-3m1", "share_of_atoms": 0.429, "formation_energy_eV_per_atom": -0.848, "structure_is_from": "the Materials Project"}], "energy_above_that_mixture_meV_per_atom": 53}, "structure": {"cell": {"a": 6.868, "c": 10.464}, "sites": [["Li", "4c", 0, 0.5, 0], ["Mn", "2a", 0, 0, 0], ["I", "8i", 0.2416, 0.2416, 0.132]], "relaxed_in": "r²SCAN+U+rVV10 (U = 1.7 eV on Mn)", "before_relaxation": {"source": "a calculated one from the Alexandria database", "space_group": "I-42m", "cell": {"a": 6.734, "c": 12.887}, "sites": [["Li", "4c", 0, 0.5, 0], ["Mn", "2a", 0, 0, 0], ["I", "8i", 0.2364, 0.2364, 0.1154]]}}, "notes_on_the_results": {"notes": ["The lowest orders that were compared lie within 1 meV per magnetic atom of each other, so in this method the crystal would order only below about 10 K, if at all, unless other pairs of spins couple more strongly.", "The crystal's relaxation moved far from the starting structure.", "Through its 4 I, Li shares edges with 2 Mn, and corners with 4 Li (Li–I–Li 121°). Through its 4 I, Mn shares edges with 4 Li.", "The strongest bonds, judged by their lengths, form layers, and the shortest contact between those is I–I at 4.23 Å.", "Another structure of this formula, one built by analogy in space group Cmmm, lies 52 meV per atom below the crystal. That structure has a formation energy of −1.143 eV per atom and 30.0 Å³ per atom, and is listed with 7 atoms in its primitive cell. On its own mesh of k-points, that structure's gap is 3.1 eV in r²SCAN+U+rVV10 (a full calculation may find another magnetic order, and a gap that differs by about 1 eV).", "Occupations of the d shells' natural orbitals, out of 1 for each spin, with U = 1.7 eV on Mn: Mn, majority 1.00 × 5 and minority 0.10, 0.07 × 2, 0.04, 0.03."]}, "run_times": {"relaxation_and_ground_state": ["The learned potential PET-OMat, first guess at the structure, which DFT may not use (7 atoms): 9 s on 4 vCPUs (AMD EPYC).", "Our DFT code, r²SCAN+U+rVV10 single point, 7 runs (spin-polarised): from 9 s (7 atoms, 32 k-points) to 30 s (14 atoms, 32 k-points, light settings) on 4 vCPUs (AMD EPYC), summing to 1.8 min.", "Our DFT code, r²SCAN+U+rVV10 single point, 3 runs (14 atoms, spin-polarised, light settings): from 10 s (32 k-points) to 17 s (64 k-points) on 16 vCPUs, summing to 40 s.", "Our DFT code, r²SCAN+U+rVV10 relaxation (7 atoms, 32 k-points, spin-polarised, 10 steps): 28 s on 4 vCPUs (AMD EPYC).", "Our DFT code, r²SCAN+U+rVV10 relaxation, 3 runs (spin-polarised, 2 steps): from 8 s (7 atoms, 75 k-points) to 16 s (14 atoms, 100 k-points) on 16 vCPUs (AMD EPYC), summing to 34 s.", "Our DFT code, r²SCAN+U+rVV10 single point with band energies, 3 runs (14 atoms, spin-polarised): from 12 s (18 k-points, bands at 11 k-points) to 26 s (100 k-points, bands at 26 k-points) on 16 vCPUs (AMD EPYC), summing to 62 s.", "Our DFT code, r²SCAN+U+rVV10+SOC single point with band energies, 2 runs (14 atoms, 18 k-points): 21 s (with a search for the band edges over many further k-points) and 22 s (bands at 11 k-points) on 16 vCPUs (AMD EPYC).", "Together these used 57 vCPU-minutes."]}}